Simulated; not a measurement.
{"formula": "YbBe13", "space_group": "Fm-3c", "property": "relaxed structure and formation energy", "method": {"name": "r²SCAN", "program": "dft", "known_error": "On alloys and other crystals with few anions or none in our tests, it missed measured formation enthalpies by 0.05 eV per atom and volumes by 1.5% on average."}, "notes": ["A learned potential took the relaxation's first steps, and DFT finished it. No distortion of lower symmetry was looked for, except any that an order of spins or orbitals brings, so the crystal may be unstable against one.", "The values with spin–orbit coupling rest on a further run, with no atom moved. All the others leave it out.", "The hull is built from a list of measured and predicted phases of these elements, in the same method. Most of those were relaxed by a learned potential and then loosely by DFT, which in a few left the potential's cell as it was.", "The states at the Fermi level are averaged over about 0.1 eV.", "A label such as Be1 counts that element's sites, in the structure's order.", "The formation energy is relative to fcc Yb and hcp Be.", "Our list of phases has no other structure of this formula, so none was compared.", "r²SCAN binds trivalent Yb too weakly, by about 0.6 eV for each Yb atom beyond its usual error, and divalent YbCl₂ by 0.4, in our tests against measurement. It also puts Yb's filled 4f levels too high, which narrows the gap of a compound of divalent Yb or closes it."], "structure": {"cell": {"a": 10.161}, "sites": [["Yb", "8a", 0.25, 0.25, 0.25], ["Be", "8b", 0, 0, 0], ["Be", "96i", 0, 0.1137, 0.1769]], "relaxed_in": "r²SCAN", "before_relaxation": {"source": "a calculated one from the Materials Project", "space_group": "Fm-3c", "cell": {"a": 10.202}, "sites": [["Yb", "8a", 0.25, 0.25, 0.25], ["Be", "8b", 0, 0, 0], ["Be", "96i", 0, 0.1126, 0.1768]]}}, "values": {"formation_energy_eV_per_atom": -0.163, "energy_above_hull_meV_per_atom": 0, "cohesive_energy_eV_per_atom": 3.84, "band_gap_eV": 0.0, "states_at_fermi_level_per_eV_per_atom": 0.19, "unenhanced_sommerfeld_coefficient_mJ_per_K2_per_mol_of_atoms": 0.46, "density_g_per_cm3": 3.68, "volume_Å3_per_atom": 9.37, "magnetic_order": "none", "list_of_orders": [{"order": "no moments", "energy_meV_per_magnetic_atom": -0.3}, {"order": "parallel spins (0.2 μB on Yb)", "energy_meV_per_magnetic_atom": 0}, {"order": "spins opposed in all of the Yb–Yb pairs at 5.08 Å (0.2 μB on Yb)", "energy_meV_per_magnetic_atom": 1.3}], "formation_energy_with_spin_orbit_eV_per_atom": -0.17, "band_gap_with_spin_orbit_eV": 0.0, "states_at_fermi_level_with_spin_orbit_per_eV_per_atom": 0.32, "dimensions_of_bonding": 3, "is_polar": false, "nearest_neighbours_Å": {"Be–Be": 2.14, "Yb–Be": 2.99}, "neighbours": {"Yb": "24 Be at 2.99 Å", "Be1": "12 Be at 2.14 Å [icosahedron]", "Be2": "10 Be at 2.14 to 2.31 Å and 2 Yb at 2.99 Å"}, "lowest_mixture_of_other_formulas": [{"formula": "YbBe11", "space_group": "I4_1/amd", "share_of_atoms": 0.857, "formation_energy_eV_per_atom": -0.124, "structure_is_by_analogy": true}, {"formula": "Be", "share_of_atoms": 0.143}], "energy_above_that_mixture_meV_per_atom": -56}, "measured": ["The measured magnetic order is antiferromagnetic, with k = (0, 0, 0.5385), at 0.695 K, by neutron diffraction, on single crystals (Shimizu et al., arXiv:2406.16127, 2024).", "The measured Néel temperature is 1.19 K, by neutron diffraction, on single crystals (Shimizu et al., arXiv:2406.16127, 2024).", "A real order can be non-collinear, or repeat over a longer distance than any of the few arrangements that are calculated.", "Measured: density 3.651 g/cm³ (X-ray density)."], "notes_on_the_results": {"notes": ["The relaxed crystal is itself among the listed phases, one from the Materials Project, and the Materials Project or the COD lists a sample in its space group.", "This is the lowest state found from six collinear starts. The list's distances and energies, per Yb, are from rougher runs with fewer k-points, on the structure relaxed from parallel spins. With the full k-points, and relaxed only where that promised a gain, this state lies 0.6 meV per Yb below parallel spins. Relaxing this order promised next to no gain, so its structure is the one to which the parallel start relaxed."]}, "run_times": {"relaxation_and_ground_state": ["r²SCAN single point, 9 runs (28 atoms): from 7 s (5×5×5 k-mesh, light settings) to 2.2 min (5×5×5 k-mesh, spin-polarised, light settings) on 4 vCPUs (AMD EPYC), summing to 8.2 min.", "r²SCAN single point, 11 runs (spin-polarised): from 24 s (28 atoms, 7×7×7 k-mesh) to 2.1 min (56 atoms, 64 k-points, light settings) on 16 vCPUs (AMD EPYC), summing to 10 min.", "r²SCAN relaxation (28 atoms, 5×5×5 k-mesh, spin-polarised, 4 steps): 56 s on 16 vCPUs (AMD EPYC).", "r²SCAN single point with band energies (28 atoms, 6×6×6 k-mesh, bands at 47 k-points): 10 s on 16 vCPUs (AMD EPYC).", "r²SCAN single point with density of states (28 atoms, 4×4×4 k-mesh, 8×8×8 k-mesh for the density of states): 7 s on 16 vCPUs (AMD EPYC).", "r²SCAN+SOC single point with density of states (28 atoms, 4×4×4 k-mesh, 8×8×8 k-mesh for the density of states): 51 s on 16 vCPUs (AMD EPYC).", "Together these used 3.8 vCPU-hours."]}}